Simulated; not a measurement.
{"formula": "TiVO3", "space_group": "R3c", "property": "magnetic ground state among collinear orders", "method": {"name": "r²SCAN+U (U = 1.4 eV on Ti and 1 eV on V)", "program": "dft", "known_error": "On oxides and halides with a U in our tests, it told rightly whether a magnet has a net moment or is an antiferromagnet in 158 of 184, missed measured ordered moments by 0.3 μB on average, and gave an order to 10 of 11 that really have none."}, "notes": ["The moments are spins alone, and a site's is that within a sphere whose radius is about 0.4 of its atom's shortest bond.", "In our tests on oxides, the gap in r²SCAN with a U missed measured ones by 0.5 eV on average, and was about as often too wide as too narrow."], "caution": "Some of these results are doubtful; see the notes after them.", "values": {"magnetic_order": "antiferromagnetic", "kind_of_order_is_decided_in_this_method": true, "net_moment_μB_per_formula_unit": 0.0, "site_moments_μB": {"V": [1.96, -1.96]}, "list_of_orders": [{"order": "the ground state's order (spins opposed in all of the V–V pairs at 3.75 Å and none at 5.09 Å)", "energy_meV_per_magnetic_atom": -54}, {"order": "spins opposed in 2/3 of the V–V pairs at 3.75 Å and 2/3 at 5.09 Å", "energy_meV_per_magnetic_atom": -38}, {"order": "spins opposed in half of the V–V pairs at 3.75 Å and none at 5.09 Å", "energy_meV_per_magnetic_atom": -29}, {"order": "spins opposed in half of the V–V pairs at 3.75 Å and 2/3 at 5.09 Å", "energy_meV_per_magnetic_atom": -26}, {"order": "parallel spins", "energy_meV_per_magnetic_atom": 0}]}, "structure": {"cell": {"a": 5.079, "c": 13.974}, "sites": [["Ti", "6a", 0, 0, 0], ["V", "6a", 0, 0, 0.2004], ["O", "18b", 0.0122, 0.3688, 0.2685]], "relaxed_in": "r²SCAN+U (U = 1.4 eV on Ti and 1 eV on V)", "starting_structure": "a calculated one from the Materials Project"}, "ground_state": {"method": "r²SCAN+U", "program": "dft", "energy_above_hull_meV_per_atom": 16}, "notes_on_the_results": {"notes": ["By their coarse meshes of k-points, the list's energies can be several meV off.", "The crystal lies 16 meV per atom above another structure of this formula, one from the Materials Project in space group R-3.", "Spins are opposed in all of the V–V pairs at 3.74 Å and in none at 5.08 Å. The spins form alternating (001) layers, 2.3 Å apart.", "This is the lowest state found from seven collinear starts. The list's distances and energies, per V, are from rougher runs with fewer k-points, on the structure relaxed from parallel spins. With the two compared states relaxed and with the full k-points, this state lies 58 meV per V below parallel spins. The list leaves out further states, from −16.1 up."]}}